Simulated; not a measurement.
{"formula": "Mg4ZnO5", "space_group": "C2/m", "property": "dielectric response", "method": {"name": "r²SCAN perturbation theory, at 0 K", "program": "dft", "known_error": "In our tests against measurements, in r²SCAN, electronic permittivities of main-group and closed-shell compounds were typically 4% too high (65 crystals), and static ones under 20 were 4% off (85, mostly measured at room temperature)."}, "notes": ["The indices and the reflectance, at normal incidence, hold well below the gap and above the vibrations, and the polarisability is by Clausius and Mossotti's relation. A single permittivity is a mean over directions, and the single index and the reflectance follow from the mean electronic permittivity. The principal indices are listed lowest first, and the birefringence is their spread.", "Tensors have x along a and y in the plane of a and b, and a Born tensor is that of the atom at its site's listed position, with a row for each direction of the field. An element's sites are numbered in the structure's order.", "The listed frequencies are harmonic, at Γ and transverse, with each degenerate set given once. Stability away from Γ wasn't calculated.", "The remaining notes are on the crystal's structure and ground state.", "The gap in r²SCAN is typically 20 to 30% too narrow, by our tests."], "values": {"static_permittivity": 11.8, "electronic_permittivity": 3.28, "ionic_permittivity": 8.5, "refractive_index": 1.81, "principal_refractive_indices": [1.808, 1.812, 1.814], "birefringence": 0.006, "reflectance_below_the_gap": 0.083, "electronic_polarisability_Å3_per_formula_unit": 9.67, "static_permittivity_tensor": [[11.6, 0, 0], [0, 12.3, 0], [0, 0, 11.5]], "electronic_permittivity_tensor": [[3.27, 0, 0.01], [0, 3.29, 0], [0.01, 0, 3.28]], "born_charges_e": [{"site": "Mg1", "mean": 2.02, "tensor": [[2.13, 0, 0.01], [0, 2.0, 0], [0.01, 0, 1.94]]}, {"site": "Mg2", "mean": 2.02, "tensor": [[1.94, 0, -0.04], [0, 1.99, 0], [-0.02, 0, 2.12]]}, {"site": "Zn", "mean": 2.21, "tensor": [[2.13, 0, 0.06], [0, 2.33, 0], [0.04, 0, 2.16]]}, {"site": "O1", "mean": -2.03, "tensor": [[-2.01, 0, 0.07], [0, -1.99, 0], [-0.04, 0, -2.08]]}, {"site": "O2", "mean": -2.04, "tensor": [[-1.99, 0, -0.12], [0, -1.94, 0], [-0.09, 0, -2.2]]}, {"site": "O3", "mean": -2.08, "tensor": [[-2.14, 0, 0.07], [0, -2.21, 0], [0.11, 0, -1.9]]}], "infrared_active_frequencies_cm-1": [150, 199, 218, 266, 362, 366, 368, 379, 392, 401, 404, 421, 442, 548, 573], "permittivity_that_each_adds": [0.51, 0.37, 0.38, 0.09, 1.58, 0.85, 0.94, 0.98, 1.38, 0.55, 0.68, 0.13, 0.05, 0.0, 0.01], "other_optical_frequencies_cm-1": [247, 270, 281, 321, 353, 386, 405, 414, 435, 486, 551, 598], "highest_polar_longitudinal_frequency_cm-1": 693}, "structure": {"cell": {"a": 9.89, "b": 2.984, "c": 7.304, "beta": 119.53}, "sites": [["Mg", "4i", 0.2017, 0, 0.7996], ["Mg", "4i", 0.4016, 0, 0.602], ["Zn", "2a", 0, 0, 0], ["O", "2c", 0, 0, 0.5], ["O", "4i", 0.2013, 0, 0.303], ["O", "4i", 0.3974, 0, 0.1022]], "relaxed_in": "r²SCAN", "starting_structure": "a calculated one from the Alexandria database"}, "ground_state": {"method": "r²SCAN", "program": "dft", "energy_above_hull_meV_per_atom": 18, "magnetic_order": "none"}, "notes_on_the_results": {"notes": ["Of the 8.50 that the ions add to the mean permittivity, 1.58 comes from the vibration at 362 cm⁻¹ (kinetic energy 64% O and 31% Mg), 1.38 from that at 392 cm⁻¹ (59% Mg and 40% O) and 0.98 from that at 379 cm⁻¹ (79% O and 20% Mg). The lowest vibration that adds 0.1 or more is at 150 cm⁻¹ (72% Zn, 17% Mg and 11% O), and adds 0.51. The polar vibrations' mean frequency, weighted by what each adds and taken over inverse squares, is 305 cm⁻¹.", "The lowest optical vibration's kinetic energy is 72% Zn, 17% Mg and 11% O, and the highest one's 74% O and 26% Mg.", "The structure's symmetry forbids piezoelectricity."]}, "run_times": {"this_property": ["r²SCAN DFPT Γ-point phonons, permittivity and Born charges with their ground state (10 atoms, 108 k-points, 108-point k-mesh for the density and further k-points of its own for the field's response): 68 s on 4 vCPUs (Intel Xeon Platinum 8488C)."]}}